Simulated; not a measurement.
{"formula": "Ca2Ge3O8", "space_group": "C2/m", "property": "relaxed structure and formation energy", "method": {"name": "r²SCAN", "program": "dft", "known_error": "On oxides and halides in our tests, it missed measured formation enthalpies by 0.07 eV per atom and volumes by 1% on average. Its competing phases and elements may have used any of our builds. Put on one zero, their energies agreed within 0.13 meV per atom in nine of ten, but about one magnetic run in fifty ended in another state."}, "notes": ["A learned potential took the relaxation's first steps, and DFT finished it. No distortion of lower symmetry was looked for, except any that an order of spins or orbitals brings, so the crystal may be unstable against one.", "The hull is built from a list of measured and predicted phases of these elements, in the same method. Most of those were relaxed by a learned potential and then loosely by DFT, which in a few left the potential's cell as it was.", "A label such as Ge1 counts that element's sites, in the structure's order.", "The formation energy is relative to fcc Ca, diamond Ge and O₂ molecules.", "The gap in r²SCAN is typically 20 to 30% too narrow, by our tests."], "structure": {"cell": {"a": 11.143, "b": 5.88, "c": 4.92, "beta": 110.17}, "sites": [["Ca", "4i", 0.2771, 0, 0.8354], ["Ge", "2a", 0, 0, 0], ["Ge", "4h", 0, 0.2642, 0.5], ["O", "4i", 0.0972, 0, 0.4031], ["O", "4i", 0.3948, 0, 0.5387], ["O", "8j", 0.0983, 0.2205, 0.8899]], "relaxed_in": "r²SCAN", "before_relaxation": {"source": "a calculated one from the Open Quantum Materials Database", "space_group": "C2/m", "cell": {"a": 11.081, "b": 5.896, "c": 4.946, "beta": 110.15}, "sites": [["Ca", "4i", 0.2774, 0, 0.8361], ["Ge", "2a", 0, 0, 0], ["Ge", "4h", 0, 0.2639, 0.5], ["O", "4i", 0.0993, 0, 0.404], ["O", "4i", 0.393, 0, 0.5394], ["O", "8j", 0.1001, 0.2214, 0.8912]]}}, "values": {"formation_energy_eV_per_atom": -2.363, "energy_above_hull_meV_per_atom": 18, "cohesive_energy_eV_per_atom": 5.33, "band_gap_eV": 3.89, "gap_is_direct": false, "least_direct_gap_eV": 4.23, "density_g_per_cm3": 4.68, "volume_Å3_per_atom": 11.64, "magnetic_order": "none", "dimensions_of_bonding": 3, "is_polar": false, "nearest_neighbours_Å": {"Ge–O": 1.87, "Ca–O": 2.27}, "neighbours": {"Ca": "6 O (3 at 2.27, 1 at 2.37 and 2 at 2.47 Å) [CaO₆ trigonal prism; 1 more O at 3.25 Å]", "Ge1": "6 O (4 at 1.89 and 2 at 1.90 Å) [GeO₆ octahedron, angles 83 to 97°]", "Ge2": "6 O (4 at 1.87 and 2 at 2.04 Å) [GeO₆ octahedron, angles 80 to 99°]", "O1": "3 Ge (1 at 1.90 and 2 at 2.04 Å) and 1 Ca at 2.37 Å", "O2": "2 Ge at 1.87 Å (96° apart) and 1 Ca at 2.27 Å", "O3": "2 Ge at 1.87 and 1.89 Å (101° apart) and 2 Ca at 2.27 and 2.47 Å"}, "shortest_distances_of_other_pairs_Å": {"Ge–Ge": 2.77, "Ca–Ge": 3.34, "Ca–Ca": 3.51}, "lowest_mixture_of_other_formulas": [{"formula": "CaGe2O5", "space_group": "Pbam", "share_of_atoms": 0.615, "formation_energy_eV_per_atom": -2.285, "structure_is_from": "the Materials Project"}, {"formula": "CaGeO3", "space_group": "I4_1/a", "share_of_atoms": 0.385, "formation_energy_eV_per_atom": -2.536, "structure_is_from": "the Materials Project"}], "energy_above_that_mixture_meV_per_atom": 18}, "notes_on_the_results": {"notes": ["Through its 6 O, Ca shares edges with 2 Ca and 3 Ge, and corners with 7 Ge. Through its 6 O, Ge1 shares edges with 2 Ca and 4 Ge, and corners with 6 Ca. Through its 6 O, Ge2 shares edges with 2 Ca and 4 Ge, and corners with 4 Ca.", "The CaGe₂O₅ in the mixture lies 2 meV per atom below a measured form, which is in space group P-1 (COD 8103645).", "Learned potentials relaxed some other structures of this formula and put them higher, and DFT didn't calculate them. The nearest is in space group P6_3mc, and is estimated to lie about 130 meV per atom higher.", "The relaxed crystal is itself among the listed phases, one built by analogy.", "No moments survive from a start with parallel spins.", "The band gap is indirect, from the zone-boundary point k = (1, 0, −0.5) to Γ. The least direct gap lies at Γ. Here k is in the reciprocal axes of the conventional cell."]}, "run_times": {"relaxation_and_ground_state": ["The learned potential PET-MAD, first guess at the structure, which DFT may not use (13 atoms): 8 s on 4 vCPUs (AMD EPYC).", "r²SCAN single point, 2 runs (13 atoms): 8 s (60 k-points, spin-polarised) and 13 s (256 k-points) on 4 vCPUs (Intel Xeon 6975P-C).", "r²SCAN relaxation (13 atoms, 60 k-points, 4 steps): 15 s on 4 vCPUs (Intel Xeon Platinum 8375C).", "r²SCAN single point with band energies (13 atoms, 60 k-points, bands at 114 k-points): 15 s on 16 vCPUs (Intel Xeon).", "r²SCAN single point with band energies (13 atoms, 60 k-points, bands at 27 k-points): 8 s on 4 vCPUs (Intel Xeon 6975P-C).", "Together these used 7.5 vCPU-minutes."]}}